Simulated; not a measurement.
{"formula": "SrRu2P2", "space_group": "I4/mmm", "property": "dilute substitutional solute", "of": {"solute": "F", "on_the_site_of": "P"}, "method": {"name": "r²SCAN supercell, relaxed in a fixed cell and corrected for its strain", "program": "dft", "known_error": "In pure non-magnetic metals, plain r²SCAN missed 22 measured heats of solution by 0.13 eV on average and up to 0.5, 32 changes of volume by 0.6 Å³ and up to 3.8, with transition metals' the worst, and 18 bindings with a vacancy by 0.07 eV and up to 0.2, and all three heats at saturation were 0.3 to 0.7 eV too high; no compound was checked."}, "notes": ["One atom of F took the place of one of P in a supercell of 60 atoms that repeats every 11.3 Å, and the atoms were relaxed in the fixed cell."], "values": {"replaces": "P", "heat_of_solution_from_its_element_eV": -1.47, "chemical_potential_of_the_replaced_atom_for_that_heat_from_its_element_eV": -2.35, "heat_of_solution_at_saturation_eV": 4.7, "change_of_volume_Å3_per_solute_atom": 2.1}, "structure": {"cell": {"a": 4.032, "c": 11.32}, "sites": [["Sr", "2a", 0, 0, 0], ["Ru", "4d", 0, 0.5, 0.25], ["P", "4e", 0, 0, 0.3497]], "relaxed_in": "r²SCAN", "starting_structure": "a calculated one from the Materials Project"}, "ground_state": {"method": "r²SCAN", "program": "dft", "energy_above_hull_meV_per_atom": 0, "magnetic_order": "none"}, "notes_on_the_results": {"notes": ["Its heat of solution on P is −1.47 eV, counted from F₂ molecules, so dissolving it gives off heat. That is for the growth of the host that favours the solute most, with a chemical potential, counted from the element at 0 K, of −2.35 eV for P, in equilibrium with elemental Ru and solid Sr₃P₂ from the Materials Project. At saturation the heat on P is 4.70 eV, with chemical potentials, counted from the elements at 0 K, of −5.22 eV for F and −1.39 eV for P, in equilibrium with elemental Ru and solid SrRuPF from Alexandria. That heat depends on how stable solid SrRuPF really is, for which only a predicted structure was used. The higher the heat at saturation, the less dissolves there. The other elements' sites weren't calculated, and may be cheaper.", "Relaxing moves the nearest atoms: 4 Ru by between 0.03 Å inwards and 0.14 Å outwards. The F ends 1.50 Å off the site, and as nearest neighbours has 1 Ru at 2.22 Å and 2 Sr at 2.34 Å. By the cell's stress and the host's bulk modulus, each atom of F would swell the crystal by 2.1 Å³, or 11% of a mean atom's volume. This state has no moments, and no run started with one on the solute.", "No site between the atoms was calculated. The cell was relaxed again after the F had been pushed 0.3 Å off its place, so that no symmetry could hold it. That lowered the cell's energy by 0.40 eV for the lone F on P, and the results above are for that form. A lower form may still have been missed. Zero-point motion and the entropy of vibrations are left out."]}, "run_times": {"this_property": ["Choice of a supercell: 3 s on 16 vCPUs (AMD EPYC).", "r²SCAN single point, 3 runs (5 atoms, 1,500 k-points): 13 to 15 s each on 4 vCPUs (AMD EPYC), summing to 43 s.", "r²SCAN single point, 4 runs (60 atoms): from 50 s (16 k-points, spin-polarised) to 5.3 min (5×5×5 k-mesh) on 16 vCPUs (AMD EPYC), summing to 10 min.", "r²SCAN relaxation in a fixed cell, 4 runs (60 atoms, 16 k-points): from 32 s (5 steps) to 2.0 min (8 steps) on 16 vCPUs, summing to 4.5 min.", "Together these used 3.9 vCPU-hours.", "Its runs, timed or not, include those on the perfect crystal, but not any shared ones behind its elements' energies and its competing phases."]}}